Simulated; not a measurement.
{"formula": "BaTiO3", "space_group": "Amm2", "property": "point defect", "of": {"defect": "La on Ba's site"}, "method": {"name": "HSE06 supercell at one k-point, with the atoms relaxed from where r²SCAN left them after a search in PBEsol, and corrected for its size", "program": "VASP 6.6.1, with our DFT code for the band gap and the permittivities, and pydefect 0.10.1 for the correction", "known_error": "Twenty donors' levels were 0.13 eV from measured ones on average, but the eight deeper than 0.1 eV were 0.3 off and the worst 1.2; those tests had no relaxation in the hybrid."}, "notes": ["Charges from +1 to −1 were calculated, in a supercell of 60 atoms whose images lie 9.8 Å apart. There, at one mean-value k-point, away from Γ, VASP relaxed 15 defect structures with PBEsol, and then, with r²SCAN, the best at each charge that the defect held. A relaxation stops, often at its first step in the second functional, once it is predicted to gain under 4 meV more in the first or 8 meV in the second, and that gain is counted. One that runs out of steps may have up to 50 meV left. The size correction (after Kumagai and Oba) uses a static permittivity taken as 22 to over 200 by axis. In our DFT code's perturbation theory with r²SCAN a polar vibration is imaginary, at 74i cm⁻¹, so the crystal has no static permittivity of its own, and that vibration is taken as real and very soft.", "Only the nearest neighbours are listed, so longer bonds may be left out.", "In such a compound of Ti, HSE06's gap may be too wide as well as too narrow, and the levels' depths err with it.", "The remaining notes are on the crystal's structure and ground state.", "The gap in r²SCAN is typically 20 to 30% too narrow, by our tests."], "caution": "Some of these results are doubtful; see the notes after them.", "values": {"host_band_gap_eV": 3.92, "stable_charges": [1, 0], "further_charges_may_be_stable": true, "transition_levels": [{"charges": "+1/0", "above_valence_band_eV": 3.54, "below_conduction_band_eV": 0.38}], "capture_of_a_carrier": {"charge_before": 0, "captures": "hole", "zero_phonon_line_eV": 3.54, "relaxation_energy_eV": 0.95, "mean_phonon_energy_meV": 78, "huang_rhys_factor": 12.3, "classical_barrier_to_nonradiative_capture_eV": 1.76, "emission_peak_if_radiative_eV": 2.59, "emission_width_at_300_K_eV": 0.67}}, "structure": {"cell": {"a": 3.963, "b": 5.716, "c": 5.749}, "sites": [["Ba", "2a", 0, 0, 0], ["Ti", "2b", 0.5, 0, 0.4844], ["O", "2a", 0, 0, 0.5181], ["O", "4e", 0.5, 0.243, 0.2713]], "relaxed_in": "r²SCAN", "starting_structure": "a measured one from the Crystallography Open Database"}, "ground_state": {"method": "r²SCAN", "program": "our DFT code", "energy_above_hull_meV_per_atom": 0, "magnetic_order": "none"}, "notes_on_the_results": {"notes": ["By its imaginary polar vibration the perfect crystal would distort at 0 K, and these numbers are for the undistorted form.", "VASP then relaxed the perfect cell and two of the defect's structures in HSE06, on the same lattice. The perfect cell's atoms moved by up to 0.03 Å, which gained 0.11 eV, and the defect's structures were given the same moves beforehand. The valence-band top is the perfect cell's highest level, moved by r²SCAN's step from its k-point to the true top. The gap of 3.92 eV is HSE06's by our DFT code on r²SCAN's structure, plus the 0.17 eV by which relaxing widened it at the cell's k-point.", "With r²SCAN, VASP also ran the states that are stable or nearly so in a larger supercell, of 130 atoms whose images lie 12.6 Å apart, but at a charge of 0, a carrier that was held in the first cell didn't stay localised there. So they all keep the first cell's energies, of which that state's is less sure than usual.", "As the Fermi level rises through the gap, the defect's charge goes from +1 to 0. (+1/0) lies 3.54 eV above the valence-band top and 0.38 eV below the conduction-band bottom. No negative state was found to be stable in the gap (but no starting structure put a second electron into the first one's distortion).", "Counting from the valence-band top, the study from r²SCAN's energies, in HSE06's gap of 3.75 eV on r²SCAN's structure, has (+1/0) at 3.62 eV. That study's energy at a charge of 0 isn't plain r²SCAN's, whose self-interaction tends to spread a carrier. The trapped electron's energy is taken from its orbital, as calculated in the same structure without that carrier. Not all of that study's levels are settled.", "At a charge of +1, it has 12 O at 2.51 to 3.09 Å, where Ba had 12 O at 2.76 to 2.99 Å. At a charge of 0, with one unpaired electron and 77% of the atoms' spin on one Ti, it has 12 O at 2.52 to 3.06 Å, where Ba had 12 O at 2.76 to 2.99 Å.", "The defect's own relaxation in HSE06 gained 0.02 eV at +1 and 0.10 eV at 0.", "At a charge of 0 the defect can capture a hole from the valence-band top, which frees 3.54 eV. The atoms then move, by 1.8 amu^½ Å in mass-weighted distance, and give 0.95 eV to phonons, so the emission peaks at 2.59 eV. Of that relaxation, 0.26 eV is the correction for the cell's size, mostly for the ions' polarisation beyond it. The motion and its forces are only those within the cell. By the forces that set off that motion, the phonons' mean energy is 78 meV, and so the Huang–Rhys factor is 12. That makes the band 0.64 eV wide at half its height in the cold, and 0.67 eV at 300 K. The two states' parabolas cross 1.8 eV up, which is the classical barrier to capture without light. Any error in HSE06's gap passes into these energies. Stiff modes rule the phonons' mean energy, so the Huang–Rhys factor is a lower bound. In our one test, HSE06 put the emission of C in GaN 0.6 eV too low.", "Where La has a partly filled d or f shell, its levels are less sure, since its starting structures and spins are r²SCAN's, and a hybrid too can misplace such a shell. At a charge of −1 the extra electrons spread widely from each of the search's usual starting structures that settled in PBEsol, whose conduction band lies too low. So four distorted starting structures were relaxed again at a k-point where that band lies 0.16 eV higher. None gave a settled structure with those electrons localised in the gap. A DX centre isn't ruled out."]}, "run_times": {"this_property": ["Our DFT code, r²SCAN single point, 2 runs (5 atoms): 5 s (128 k-points) and 9 s (600 k-points) on 4 vCPUs (AMD EPYC).", "Our DFT code, HSE06 single point with band energies (5 atoms, 128 k-points, bands at 1 k-point): 14 s on 16 vCPUs (AMD EPYC).", "Our DFT code, r²SCAN single point with band energies (5 atoms, 250 k-points, bands at 4 k-points): 5 s on 4 vCPUs (AMD EPYC).", "Our DFT code, r²SCAN DFPT Γ-point phonons, permittivity and Born charges with their ground state (5 atoms, 128 k-points, further k-points of its own for the field's response): 18 s on 4 vCPUs (AMD EPYC).", "pydefect, finite-size charge corrections, 26 runs: 2 to 5 s each on 4 vCPUs (AMD EPYC), summing to 70 s.", "Its runs, timed or not, include those on the perfect crystal, and the semilocal search for the defect's structures."]}}